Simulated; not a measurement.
{"formula": "NbZnGa2", "space_group": "P4/mmm", "property": "plasma frequency and Fermi velocity", "method": {"name": "r²SCAN", "program": "The DFT code and BoltzTraP2 26.3.1", "known_error": "In our tests on 28 metals, its plasma frequencies missed the measured ones by 13% in the median and were mostly too high, most of all in the magnets Fe and FeSn, at 1.7 and 2.6 times the measured."}, "notes": ["BoltzTraP2 interpolated the bands from 308 irreducible k-points. The sums over the Fermi surface are at 300 K, without spin–orbit coupling. The plasma frequency is Drude's, unscreened. All electrons are taken to have one mean free path λ, which isn't calculated. Correlations that make electrons heavier are left out."], "values": {"plasma_frequency_eV": 6.02, "rms_fermi_velocity_1e5_m_per_s": 7.17, "resistivity_times_mean_free_path_1e-16_ohm_m2": 10.9, "lowest_plasma_frequency_eV": 5.91, "highest_plasma_frequency_eV": 6.08, "resistivity_times_mean_free_path_along_best_axis_1e-16_ohm_m2": 10.4, "resistivity_times_mean_free_path_along_worst_axis_1e-16_ohm_m2": 11.9}, "structure": {"cell": {"a": 3.985, "c": 3.862}, "sites": [["Nb", "1a", 0, 0, 0], ["Zn", "1c", 0.5, 0.5, 0], ["Ga", "2e", 0, 0.5, 0.5]], "relaxed_in": "r²SCAN", "starting_structure": "a calculated one from the Alexandria database"}, "ground_state": {"method": "r²SCAN", "program": "dft", "energy_above_hull_meV_per_atom": 95, "magnetic_order": "none"}, "notes_on_the_results": {"notes": ["The plasma frequency is 6.08 eV in the ab plane and 5.91 along c, with a root mean square of 6.02. On their own k-mesh, these sums have 0.41 states per eV and atom at the Fermi level.", "The resistivity times λ is 10.4 × 10⁻¹⁶ Ω m² in the ab plane and 11.9 along c, with a harmonic mean of 10.9."]}, "run_times": {"this_property": ["r²SCAN single point with band energies, 3 runs (4 atoms, 686 k-points): from 12 s (bands at 308 k-points) to 15 s (bands at 320 k-points) on 4 vCPUs (Intel Xeon), summing to 42 s.", "BoltzTraP2, band interpolation and Boltzmann transport, 2 runs (4 atoms, 4 bands): 8 s (125 irreducible k-points) and 9 s (308 irreducible k-points) on 4 vCPUs (AMD EPYC).", "Together these used 3.9 vCPU-minutes."]}}